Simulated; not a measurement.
{"formula": "ScCu2Al2", "space_group": "I4/mmm", "property": "orbital make-up of the electronic states", "method": {"name": "r²SCAN, with Löwdin's projections of the states", "program": "our DFT code", "known_error": "In our tests on 61 crystals, our DFT code and VASP agreed within 0.05 eV on a centre and 1 point on a share nine times in ten, but another choice of orbitals often changes a share by 10 to 60% of itself, and typically moves a centre by 0.1 eV, or by 0.3 for an early metal's d and 0.7 for a metal's p."}, "notes": ["Our DFT code projects the states on free atoms' orbitals, made orthogonal by Löwdin's method, and our own script averages over energy, so counts and shares are approximate.", "A shell's centre is the mean energy of the middle 80% of its filled states, over all its element's atoms, and its marks are the means around their 10% and 90% points. Its count includes its share of the bonds, so a formally empty shell has one too.", "Energies are from the Fermi level, and states are counted down to −12 eV, or −17 for Sc 3d and Al 3p. A shell may have gaps between its marks, so its centre is a mean and needn't be a level. Weight in a distant band can pull a mark far out, and the centre too.", "Densities of states are of both spins, and are converged to about 5%, except beside narrow peaks and in dips. Those at the Fermi level are averaged over about 0.1 eV, so beside a steep edge they take in its tail.", "The rest of the states lies in shells that aren't named, such as most elements' outer s, or in no orbital, as between the atoms. Most metals' empty p shells aren't projected on, so their neighbours' counts and shares take in part of that weight.", "The d shell of Sc is wide enough to take in part of the neighbours' states, so its weight in the filled states and at the Fermi level can be too high."], "structure": {"cell": {"a": 3.964, "c": 20.26}, "sites": [["Sc", "4e", 0, 0, 0.1261], ["Cu", "4d", 0, 0.5, 0.25], ["Cu", "4e", 0, 0, 0.4314], ["Al", "4c", 0, 0.5, 0], ["Al", "4e", 0, 0, 0.317]], "relaxed_in": "r²SCAN", "starting_structure": "a calculated one from the Alexandria database"}, "values": {"filled_shells": {"Sc 3d": {"electrons_per_atom": 1.8, "centre_eV": -1.61, "lower_mark_eV": -5.0, "upper_mark_eV": -0.2}, "Cu 3d": {"electrons_per_atom": 9.7, "centre_eV": -3.71, "lower_mark_eV": -4.6, "upper_mark_eV": -2.8}, "Al 3p": {"electrons_per_atom": 2.7, "centre_eV": -2.97, "lower_mark_eV": -6.8, "upper_mark_eV": -0.5}}, "states_at_the_fermi_level_per_eV_per_atom": 0.45, "mean_states_per_eV_per_atom_in_ranges_from_the_fermi_level": {"−1.5 to 0 eV": 0.52, "−0.3 to 0 eV": 0.48, "0 to 0.3 eV": 0.45, "0 to 1.5 eV": 0.39}, "shares_at_the_fermi_level_percent": {"Sc 3d": 41, "Al 3p": 36, "Cu 3d": 9, "the rest": 14}, "states_at_the_fermi_level_per_eV_per_atom_of_its_element": {"Sc 3d": 0.93, "Cu 3d": 0.1, "Al 3p": 0.41}}, "ground_state": {"method": "r²SCAN", "program": "our DFT code", "energy_above_hull_meV_per_atom": 96, "magnetic_order": "none"}, "notes_on_the_results": {"notes": ["Within 1.5 eV of the Fermi level the density of states, per eV and atom and averaged over about 0.1 eV, is highest (0.57) at −0.35 eV. Within 1.5 eV of the Fermi level it is lowest (0.21) at the upper end of that range."]}, "run_times": {"this_property": ["Our DFT code, r²SCAN single point with density of states (10 atoms, 9×9×9 k-mesh, 17×17×17 k-mesh for the density of states): 37 s on 16 vCPUs (Intel Xeon)."]}}